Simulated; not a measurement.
{"formula": "C16H15NO3S2", "space_group": "P-1", "property": "point defect", "of": {"defect": "C vacancy", "site": ["C", "2i", 0.0838, 0.7071, 0.5193]}, "method": {"name": "r²SCAN+rVV10 supercell at one k-point, searched from several starting structures in PBEsol, corrected for its size, and set against HSE06's band edges", "program": "VASP 6.6.1, with our DFT code for the band edges and the permittivity, and pydefect 0.10.1 for the correction"}, "notes": ["The remaining notes are on the crystal's structure and ground state.", "In a crystal of molecules, the gap in r²SCAN+rVV10 was typically 35 to 45% narrower than by G₀W₀ in our tests."], "caution": "Some of these results are doubtful; see the notes after them.", "values": {"host_band_gap_eV": 3.35, "stable_charges": [0], "transition_levels": [], "formation_energy_with_fermi_level_at_valence_band_top_eV": {"0": 0.72}, "formation_energy_with_fermi_level_in_mid_gap_eV": 0.72, "growth_for_these_energies": {"chemical_potentials_from_elements_at_0_K_eV": {"C": 0.0}, "in_equilibrium_with": ["the phases into which the crystal would decompose, in its place", "elemental C", "solid CH₄ from the Materials Project", "solid (NH₄)₂S₅ from the Materials Project", "solid (NH₄)₂S from OQMD"]}}, "structure": {"cell": {"a": 8.601, "b": 9.143, "c": 11.012, "alpha": 105.73, "beta": 92.1, "gamma": 111.53}, "sites": [["C", "2i", 0.0003, 0.1429, 0.1367], ["C", "2i", 0.077, 0.3285, 0.5622], ["C", "2i", 0.0824, 0.3418, 0.6922], ["C", "2i", 0.0838, 0.7071, 0.5193], ["C", "2i", 0.154, 0.9687, 0.852], ["C", "2i", 0.1641, 0.1563, 0.1818], ["C", "2i", 0.2247, 0.3454, 0.5083], ["C", "2i", 0.2303, 0.3688, 0.766], ["C", "2i", 0.2428, 0.8203, 0.9587], ["C", "2i", 0.292, 0.9473, 0.9064], ["C", "2i", 0.3254, 0.2574, 0.1756], ["C", "2i", 0.3409, 0.0897, 0.2846], ["C", "2i", 0.3729, 0.37, 0.5802], ["C", "2i", 0.3746, 0.3807, 0.7087], ["C", "2i", 0.3797, -0.0052, 0.3613], ["C", "2i", 0.439, 0.2148, 0.2423], ["H", "2i", 0.0302, 0.6673, 0.2639], ["H", "2i", 0.0587, 0.6507, 0.5959], ["H", "2i", 0.1484, 0.8405, 0.5656], ["H", "2i", 0.165, 0.0624, 0.8064], ["H", "2i", 0.1698, 0.665, 0.4632], ["H", "2i", 0.2237, 0.3407, 0.4088], ["H", "2i", 0.2329, 0.3802, 0.8669], ["H", "2i", 0.3196, 0.7756, 0.0062], ["H", "2i", 0.323, 0.8621, 0.3128], ["H", "2i", 0.3328, 0.0176, 0.4528], ["H", "2i", 0.4288, 0.361, 0.0362], ["H", "2i", 0.4227, 0.0219, 0.9059], ["H", "2i", 0.4247, 0.7314, 0.7442], ["H", "2i", 0.4867, 0.3813, 0.5378], ["H", "2i", 0.4837, 0.967, 0.6197], ["O", "2i", 0.1734, 0.0529, 0.2481], ["O", "2i", 0.313, 0.5892, 0.2827], ["O", "2i", 0.4665, 0.6643, 0.1068], ["N", "2i", 0.3635, 0.3777, 0.1113], ["S", "2i", 0.0274, 0.7259, 0.9417], ["S", "2i", 0.433, 0.5728, 0.1983]], "relaxed_in": "r²SCAN+rVV10", "starting_structure": "a measured one from the Crystallography Open Database"}, "ground_state": {"method": "r²SCAN+rVV10", "program": "our DFT code", "energy_above_hull_meV_per_atom": 228, "magnetic_order": "none"}, "notes_on_the_results": {"notes": ["Charges from +2 to −2 were calculated, in a supercell of 74 atoms whose images lie 8.6 Å apart. There, at one mean-value k-point, away from Γ, VASP relaxed 16 defect structures with PBEsol, and then, with r²SCAN+rVV10, the best at each charge that the defect held. A relaxation stops, often at its first step in the second functional, once it is predicted to gain under 4 meV more in the first or 8 meV in the second, and that gain is counted. One that runs out of steps may have up to 50 meV left. The size correction (after Kumagai and Oba) uses a static permittivity of 2.7 to 3.9 by axis. Of three sites it is on the one that is lowest at a charge of 0, by 0.38 and 2.20 eV in PBEsol. Its other charges were started only there, and on another site its levels may differ. Of the 16 sites that C has, only three were calculated.", "Aligned by the mean electrostatic potential, HSE06's valence-band top lies 0.34 eV below r²SCAN+rVV10's, and its conduction-band bottom 0.35 eV above r²SCAN+rVV10's, whose gap is 2.66 eV with the supercell's settings. Unless it is said below, a deep level stays put while those edges move, so its depth changes by that edge's shift.", "The defect is neutral at every Fermi level, with no level in the gap.", "At a charge of 0, one H atom nearby moves 1.9 Å, into the empty site, and then has 1 H at 0.76 Å, while 2 other H atoms move 1.0 Å, and 4 atoms have between them formed 1 H–H bond of 0.76 Å and 1 C–H bond of 1.09 Å.", "By these energies the crystal can't form from H₂, N₂ and O₂ at 1000 K and 1 bar (−0.71 eV for H, −1.03 eV for N and −1.10 eV for O), so, of the growths that its competing phases allow, the one that needs the least of those gases is taken, whether or not it is the best. These energies put the crystal 228 meV per atom above its competing phases of other formulas, so it is taken as level with them, which narrows the chemical potentials' range or fixes them.", "With the Fermi level at the valence-band top, the formation energy is 8.75 eV at a charge of −2. By these runs that charge is never stable, and in a larger cell the defect may not keep it.", "No growth is in equilibrium with so unstable a crystal. Its own atoms' chemical potentials are on average 0.23 eV higher than those that are used, and one element's may be many times that, which would shift the formation energies, but not the levels.", "Only the nearest neighbours are listed, so longer bonds may be left out. HSE06 often makes so wide a gap too narrow, by a few tenths of an eV or, in the widest, by over 2 eV, so levels may lie further from one edge or both than is given, and one just inside the true gap may be missed. The edges' error also passes into the formation energies of charged states, and of those with a shallow or localised carrier.", "The remaining notes are on the crystal's structure and ground state.", "Its volume ends 7% smaller than in the measured structure from which it began. The calculation leaves out thermal and zero-point expansion."], "on_the_method": {"known_error": "This sort of defect wasn't checked systematically, but donors' levels deeper than 0.1 eV were 0.4 eV from measured ones on average, and anion vacancies' 0.6 eV; formation energies were 0.5 eV off for Schottky and Frenkel pairs, nearly all in halides, and a like calculation of neutral oxygen vacancies was 0.8 eV off."}}, "run_times": {"this_property": ["Our DFT code, r²SCAN single point, 2 runs (74 atoms): 18 s (18 k-points) and 26 s (60 k-points) on 16 vCPUs.", "Our DFT code, r²SCAN single point with band energies, 4 runs (74 atoms): from 20 s (18 k-points, bands at 15 k-points) to 56 s (18 k-points, bands at 70 k-points) on 16 vCPUs (Intel Xeon), summing to 2.3 min.", "Our DFT code, HSE06 single point with band energies (74 atoms, 12 k-points, bands at 3 k-points): 5.6 min on 32 vCPUs (Intel Xeon).", "Our DFT code, r²SCAN DFPT Γ-point phonons, permittivity and Born charges with their ground state (74 atoms, 24 k-points, further k-points of its own for the field's response): 7.0 min on 16 vCPUs (Intel Xeon).", "pydefect, finite-size charge corrections, 12 runs: 2 to 3 s each on 4 vCPUs (Intel Xeon), summing to 25 s.", "Its runs, timed or not, include those on the perfect crystal, and any on an element, but not those behind its hull of competing phases."]}}